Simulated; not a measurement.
{"fragment": "CH3OH", "formula": "CH4O", "face": "MnP-type RhSi(011)", "about": "Part of a network of reactions for the thermal atomic layer deposition of RhSi on itself. The slab was cut from the crystal at rev-vdW-DF2's lattice (a = 5.570, b = 3.107, c = 6.393 Å), and is 7.0 Å thick, with its lowest 50% of atoms held and Si outermost. In rev-vdW-DF2 it had the lowest surface energy of 38 endings of 9 low-index faces that aren't polar, each in its smallest cell, at chemical potentials midway between those of the film's equilibria with its two neighbouring solids. In rev-vdW-DF2's tests of this slab with Cl, CO and an adatom, a finer k-mesh than the energies' moved an energy of adsorption by up to 0.02 eV (1.2%), and more held layers by 0.05 eV (3.8%), where the percentages are of those energies' mean size. The film is taken to be this form of the crystal, though it may grow in another, or be amorphous.", "method": "Plane-wave PAW DFT. rev-vdW-DF2 made the structures and vibrations, from starts that learned potentials proposed, and r²SCAN+rVV10, optB88-vdW and RPBE are single points on those structures. optB88-vdW is close kin to rev-vdW-DF2, so their agreement shows little, and RPBE has no dispersion, so it binds large fragments too weakly. A star marks what is adsorbed. Each fragment is alone in its cell on a clean face, where a film that grows is crowded and rough. Energies are electronic, with no zero-point energy unless they say so. The slab is Rh48Si48, with its lowest 48 atoms held, in a cell of 1.58 nm² by 25 Å, with a dipole correction. Its k-mesh is 2×2 shifted for structures and 2×2 shifted for energies, which are extrapolated from a Gaussian smearing of 0.2 eV. Each energy had a search for lower electronic states. rev-vdW-DF2's also tested for a magnet, and the other methods have spin only where it found one. Free molecules and solids were relaxed in rev-vdW-DF2 too, in cells and meshes of their own, and each method has one cutoff for them and the slab. Atoms count as bonded within 1.22 times the sum of their covalent radii plus 0.1 Å, and hollows of different stacking aren't told apart. Wavenumbers are with the slab held still, so by the reduced mass the stretch of a bond to one of its atoms is too low, by up to about half where that atom is much the lighter.", "search": "The learned potential PET-MAD relaxed 40 starts, which were made by docking it at random sites. It then tried 16 changes to the lowest. Another learned potential relaxed 96 more starts. DFT relaxed 5 of the proposed structures.", "known_errors": ["Against 9 binding energies of H, O and small molecules on Ru, Rh and Ir, derived from measurements, the mean absolute error was 0.33 eV (29% of the mean size) in rev-vdW-DF2, 0.49 (43%) in r²SCAN+rVV10, 0.33 (29%) in optB88-vdW and 0.29 (25%) in RPBE. In rev-vdW-DF2, all of them were too strong. RPBE's error is mostly that of NH₃ and two alkanes, which it binds too weakly or not at all. In rev-vdW-DF2, 7 differences between them of over 0.2 eV (0.61 on average) were 25% off, and 100% had the right sign. So rev-vdW-DF2 missed our pass mark (0.2 eV and 25%, with differences under 50% off and 85% right in sign). Trends between faces are barely tested. No measured case had a halogen, a precursor or a large ligand, or was on Mo or a compound.", "A random 75 early fragments were searched again, about three times as hard and from another seed. In rev-vdW-DF2 that found a state over 0.1 eV lower (3% of a mean formation energy) in 6 of them, by at most 0.8 eV. The larger ones among them had had about 50 to 65 starts on PET-MAD, where later ones have 112."], "adsorption_energy_eV": {"reaction": "CH3OH(g) → CH3OH*", "rev-vdW-DF2": -0.9, "r²SCAN+rVV10": -1.04, "optB88-vdW": -0.91, "RPBE": -0.32, "range": "0.72 eV, 91% of their mean size (0.14 eV without RPBE)", "signs": "agree"}, "formation_energy_eV": {"reaction": "CH4(g) + H2O(g) → CH3OH* + H2(g)", "rev-vdW-DF2": 0.28, "r²SCAN+rVV10": 0.24, "optB88-vdW": 0.24, "RPBE": 0.97, "range": "0.73 eV, 169% of their mean size (0.04 eV without RPBE)", "signs": "agree"}, "desorption": {"about": "Whole, by detailed balance with an ideal gas, assuming that every collision sticks with no barrier, on 15 sites a nm². It may react sooner. The adsorbate's atoms vibrate harmonically on a rigid slab, with imaginary modes and those under 50 cm⁻¹ raised to that, which understates the entropy of what is loosely bound.", "°C": [200, 300, 400], "rev-vdW-DF2_zero_point_change_on_adsorbing_eV": 0.05, "free_energy_of_adsorption_at_10_Pa_eV": {"rev-vdW-DF2": [0.3, 0.54, 0.77], "r²SCAN+rVV10": [0.16, 0.4, 0.63], "optB88-vdW": [0.29, 0.53, 0.76]}, "log10_rate_constant_per_s": {"rev-vdW-DF2": [7.3, 8.8, 9.8], "r²SCAN+rVV10": [5.9, 7.6, 8.8], "optB88-vdW": [7.3, 8.8, 9.8], "range": [1.4, 1.2, 1.0]}, "unbound_at_this_structure_or_too_weakly_bound_for_a_rate_in": ["RPBE"]}, "in_rev-vdW-DF2": {"bonded": "O to 1 Si", "bonds_to_the_slab_Å": {"O5–Si(s)": [1.95]}, "own_bonds_Å": {"C1–H2": 1.1, "C1–H3": 1.09, "C1–H4": 1.1, "C1–O5": 1.47, "O5–H6": 0.99}, "bader_charge_e": -0.07, "bader_charges_e": {"C1": 0.39, "H2": 0.06, "H3": 0.06, "H4": 0.04, "O5": -1.19, "H6": 0.57}, "work_function_eV": {"clean": 4.84, "with_it": 4.26}, "largest_move_of_a_slab_atom_Å": 0.07, "wavenumbers_cm-1": "56 78 92 160 196 303 593 905 1056 1131 1287 1406 1430 1437 2955 3048 3074 3324", "poses_and_their_eV_above_it_on_the_structures_mesh": [["O to 1 Si", 0.0], ["O to 1 Si", 0.03], ["O to 1 Si", 0.07]], "structure_Å": "C1 0.00 0.00 2.63; H2 0.81 -0.55 2.13; H3 -0.93 -0.58 2.60; H4 0.26 0.26 3.67; O5 -0.27 1.25 1.92; H6 0.56 1.79 1.81; Si(s) -0.88 1.26 0.06"}, "run_times": ["a search for a fragment's poses with the learned potential PET-MAD (102 atoms): 240 s on 16 vCPUs (AMD EPYC).", "relaxations with a learned potential, and not DFT (102 atoms): 21 s on one shared H100.", "rev-vdW-DF2 relaxation of a slab, 6 runs (96 to 102 atoms): 34 to 363 s each on 16 vCPUs (AMD EPYC).", "rev-vdW-DF2 single point on a slab, with a search for lower electronic states, 3 runs (96 to 102 atoms): 30 to 309 s each on 16 vCPUs (AMD EPYC).", "r²SCAN+rVV10 single point on a slab, with a search for lower electronic states, 2 runs (96 to 102 atoms): 138 to 191 s each on 16 vCPUs (AMD EPYC).", "optB88-vdW single point on a slab, with a search for lower electronic states, 2 runs (96 to 102 atoms): 26 to 50 s each on 16 vCPUs (AMD EPYC).", "RPBE single point on a slab, with a search for lower electronic states, 2 runs (96 to 102 atoms): 19 to 31 s each on 16 vCPUs (AMD EPYC).", "rev-vdW-DF2 force constants of an adsorbate by finite differences in the DFT code (102 atoms): 765 s on 16 vCPUs (AMD EPYC)."]}